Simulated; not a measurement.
{"material": "amorphous Si₈₅B₁₅ oxide", "nominal_atomic_percent": {"B": 5.13, "O": 65.81, "Si": 29.06}, "how_its_cells_were_made": "The learned potential PET-MAD-S 1.6 cooled 6 melts of about 100 atoms (starting temperature 4300 to 4500 K) at 120 K/ps, with its pressure corrected to DFT's, to 45% of their starting temperature, and then to 300 K in a few ps. VASP, in r²SCAN+rVV10 without spin, then relaxed each glass's atoms and volume at 0 K. Springs kept the hot anions from pairing. So fast a quench leaves more disorder than a real glass has, and the composition may really crystallise or unmix.", "cell": "Number 2 of 6. One cell's values scatter about the glass's.", "atoms_in_the_cell": {"B": 4, "O": 64, "Si": 29}, "structure": {"method": "A learned potential's quench, last relaxed in r²SCAN+rVV10 by our DFT code.", "cubic_cell_side_angstrom": 11.41, "positions_angstrom": {"B": [[3.23, 1.66, 3.74], [0.53, 6.8, 9.49], [7.54, 7.78, 10.19], [2.67, 6.19, 9.9]], "O": [[11.2, 9.21, 4.62], [2.99, 1.01, 9.04], [1.74, 1.21, 1.1], [9.27, 3.29, 6.32], [11.08, 7.62, 8.81], [1.28, 3.09, 9.17], [3.39, 10.54, 1.48], [9.05, 10.38, 3.78], [1.75, 7.23, 9.88], [7.7, 10.1, 1.61], [3.4, 2.98, 10.76], [3.23, 8.23, 6.11], [0.06, 8.52, 2.06], [5.97, 0.36, 3.68], [10.19, 10.65, 1.31], [10.47, 8.67, 11.02], [3.86, 10.18, 7.89], [1.16, 6.69, 5.59], [2.09, 8.46, 3.78], [3.74, 1.08, 4.89], [4.33, 10.59, 10.43], [8.3, 6.37, 4.48], [3.27, 6.3, 4.13], [8.85, 8.59, 5.72], [5.45, 9.12, 0.9], [8.55, 8.21, 9.37], [10.15, 10.13, 8.76], [9.13, 3.53, 3.52], [5.49, 8.15, 7.31], [0.2, 5.48, 9.76], [6.77, 5.23, 2.55], [11.18, 4.47, 4.9], [6.1, 1.08, 6.21], [10.52, 1.84, 4.43], [7.86, 11.16, 7.76], [2.98, 5.57, 11.06], [5.76, 6.36, 4.71], [7.61, 7.88, 0.14], [7.62, 2.33, 8.08], [4.66, 4.38, 1.2], [8.84, 1.11, 2.31], [6.35, 2.63, 2.25], [4.0, 1.68, 2.6], [4.98, 10.17, 5.56], [1.97, 2.17, 3.58], [4.77, 4.1, 3.83], [6.48, 7.22, 9.55], [1.1, 10.2, 0.28], [10.04, 3.65, 8.78], [7.66, 6.71, 7.11], [3.89, 4.96, 6.19], [10.11, 6.35, 6.37], [1.2, 10.73, 2.86], [3.15, 5.84, 8.67], [3.81, 3.36, 8.21], [5.59, 0.68, 8.73], [5.61, 5.45, 7.98], [9.98, 10.84, 6.21], [10.0, 1.25, 7.99], [0.59, 4.77, 7.31], [6.93, 7.82, 2.72], [5.63, 0.38, 1.01], [11.16, 2.56, 2.01], [2.04, 3.81, 1.44]], "Si": [[4.12, 4.88, 7.78], [9.76, 9.75, 5.07], [9.88, 2.18, 2.93], [5.65, 4.07, 2.44], [1.38, 2.47, 2.06], [4.71, 10.51, 0.57], [8.71, 6.99, 5.93], [5.18, 0.31, 5.11], [9.49, 11.16, 7.7], [0.08, 5.6, 6.03], [0.77, 9.23, 3.35], [11.16, 9.47, 0.79], [0.16, 4.21, 8.77], [4.18, 11.32, 9.0], [1.88, 11.06, 1.41], [5.55, 1.23, 2.37], [2.44, 7.42, 4.94], [2.84, 2.61, 9.28], [3.26, 4.18, 0.42], [10.03, 3.34, 4.91], [6.78, 0.98, 7.69], [10.07, 8.69, 9.47], [9.21, 2.65, 7.81], [6.31, 6.91, 7.96], [8.92, 10.9, 2.26], [6.96, 6.45, 3.59], [4.39, 9.18, 6.72], [6.93, 8.69, 1.36], [4.44, 5.4, 4.74]]}}, "density": {"method": "The volume that VASP's r²SCAN+rVV10 gave after the learned potential's quench.", "known_error": "It was 4% from the measured density (root mean square) in 45 oxide glasses and dense films.", "g_per_cm3": 2.1}, "thermal_conductivity": {"method": "Calculated by the harmonic theory of Allen and Feldman, in r²SCAN+rVV10 without spin, by our plane-wave PAW DFT code. That relaxed the cell's atoms again at its volume, to 0.003 eV/Å, and found its force constants by perturbation theory, at 500 eV and Γ. They were interpolated to 4×4×4 wavevectors, with the long-ranged forces of the Born charges. A mode's diffusivity sums its couplings to the others by the heat flux, and we gave that sum's delta function a Gaussian's standard deviation of 1.6 meV, which is four spacings of the lower half of the modes. The modes have Bose–Einstein statistics, and the structure is frozen at every temperature. Anharmonicity, the long free paths of sound waves, any electrons' heat and a film's interfaces are left out.", "known_error": "It usually reads low, and it failed its check on films. For about 55 bulk oxide glasses at room temperature, it gave a median 0.8 of the measured value, and 0.65 to 1.1 for eight in ten. About a quarter of those were measured as diffusivities, which we multiplied by our own heat capacities. For 19 oxide and nitride films the median was 0.8 too, but that range was 0.5 to 1.6, and it predicted the changes between one laboratory's films no better than assuming none. In–Zn and In–Ga–Zn oxides read 0.45 to 0.75, and no oxide of Hf or Zr could be checked. Other temperatures are nearly unchecked, and the cold values can be much lower still, as Si₃N₄'s was at 100 K.", "at_300_k_w_per_m_k": 0.878, "along_x_y_and_z_at_300_k_w_per_m_k": [0.872, 0.809, 0.952], "by_temperature_w_per_m_k": {"100 K": 0.454, "150 K": 0.617, "200 K": 0.731, "250 K": 0.815, "300 K": 0.878, "400 K": 0.965, "500 K": 1.02, "600 K": 1.06}}, "dielectric_response": {"method": "Perturbation theory in r²SCAN+rVV10 by our DFT code, on a shifted 2×2×2 mesh, with the ions' part from the harmonic modes at Γ. One soft mode can dominate that part in a cell.", "known_error": "These weren't themselves checked against measurements. In 356 oxide cells both constants were a median 2% above those of a method in VASP, whose static constant erred by about 25% against measured oxides. That one was 1.6 to 1.8 times too high for five of nine films with much La or Zr, and only 0.4 to 0.6 of the four highest measured constants, those of Nb₂O₅, SrTa₂O₆, LaLuO₃ and a bismuth borate.", "electronic_dielectric_constant": 2.08, "static_dielectric_constant": 3.54, "mean_born_charges_e": {"B": 2.17, "O": -1.58, "Si": 3.18}}, "run_times": ["r²SCAN+rVV10 relaxation, perturbation theory with a field and Allen–Feldman sums in our DFT code (97 atoms): 473 s on 16 vCPUs (AMD EPYC)."]}